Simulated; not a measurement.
{"property": "adsorption energy", "adsorbate": "P(OMe)3", "adsorbate_name": "trimethoxyphosphine", "adsorbate_formula": "C3H9O3P", "surface": "bare Cu(111)", "series": ["Adsorption of compounds of P on bare Cu(111), changing the ligands", "Adsorption of the compounds M(OMe)3 on bare Cu(111), changing the central atom M", "Adsorption of P(OMe)3 on the metals, nitrides and oxides that meet in selective deposition, changing the surface"], "definition": "The energy of the slab with one adsorbate, less those of the relaxed clean slab and the free adsorbate, so that a negative one means binding. It has no zero-point, thermal or spin–orbit term.", "method": "Plane-wave PAW DFT, with a dipole correction and Gaussian smearing of 0.2 eV, extrapolated to none. r²SCAN+rVV10 relaxed the slabs at a cutoff of 570 eV with a shifted 2×2 mesh, and their energies are single points with a shifted 4×4 mesh. rev-vdW-DF2 and vdW-DF2 each relaxed the lowest structure and its references again, with no search of its own (so a looser form may be lower in it) and with the slab scaled to its own lattice, at 510 eV (570 for vdW-DF2). The free adsorbate is in a box, at Γ with 0.01 eV of smearing, relaxed from a conformer that the learned potential OrbMol chose. The DFT code's cutoffs are the middle of a smooth edge, and its single points have its search for lower electronic states. The slab's runs have no spin.", "slab": "The slab was cut from the bulk crystal, with 4 atomic layers. The lowest 2 are held at the bulk's places. Its cell has 64 Cu, and one adsorbate on one side, which is 1.14 per nm².", "search": "The learned potential PET-MAD with D3 and another learned potential proposed poses from 240 starts and 48 further moves. DFT took a few steps in 10 trials, and went on to relax 4. The search was for the whole molecule, and didn't look for its reactions, whose products may lie much lower. Starts were put in contact, so a barrier may lie between the gas and a structure here.", "known_errors": "Against 16 measured energies of NH₃ and small organic molecules on Cu, Ag, Au and Pt, r²SCAN+rVV10 failed our check. It missed them by 0.22 eV on average (31% of their mean), always binding too strongly, and changes between like cases by 0.22 eV (42%). The other methods' errors in the energies were 11% in rev-vdW-DF2, 34% in vdW-DF2 and 55% in RPBE (4 cases). None of those adsorbates had P. Against the RPA on its own structures, on Cu, Ru, Mo and TiN, r²SCAN+rVV10 bound molecules more strongly by 0.42 eV on average (44%, in 38 cases), and atoms and radicals by 0.45 eV (12%, in 17). rev-vdW-DF2 did so by 21% and 13%. In 70 random cases, two searches that were at least as thorough as this one differed by over 0.05 eV in five (by up to 1.2 eV, or about 50%), and in a sixth only one of them found a minimum with the molecule whole. So a lower structure is missed in a few per cent or more. In 25 cases, 1.3 to 2 times the area moved the energy by 0.02 eV on average (1%), and 0.19 at most. On ten metallic faces two more held layers moved CO's and O's energies by 0.06 eV on average (2%), and by 0.13 at most.", "adsorption_energy_eV": {"r²SCAN+rVV10": -1.75, "rev-vdW-DF2": -1.34, "vdW-DF2": -0.8}, "agreement": "The 3 functionals agree on the sign. They span 0.95 eV, or 54% of r²SCAN+rVV10's value.", "log10_of_the_desorption_rate_per_s": {"about": "Only an estimate, which takes the binding energy for the barrier. Its prefactor of 1e16 per second is assumed, and could be off by two or three powers of ten. Each 0.1 eV of error in the energy is about another, and r²SCAN+rVV10 mostly binds too strongly, so the true rate is probably higher, and may lie outside the range. A reaction may come first.", "150 °C": {"r²SCAN+rVV10": -5, "range_over_the_functionals": [-5, 6]}, "300 °C": {"r²SCAN+rVV10": 1, "range_over_the_functionals": [1, 9]}}, "in_r²SCAN+rVV10": {"geometry": {"about": "A bond here is a distance within 0.4 Å of the sum of two covalent radii, or 0.3 Å with H.", "binding": "Its P is bonded to 1 Cu of the surface.", "bonds_to_the_surface": {"adsorbate P (which had bonds to 3 O) to surface Cu": {"ang": [2.19], "bond_index_ICOBI": [0.36]}}, "height_of_its_lowest_P_over_the_outermost_Cu_ang": 2.22, "its_most_changed_bonds_free_and_adsorbed_ang": {"P–O": [[1.646, 1.611], [1.63, 1.603], [1.609, 1.612]]}, "angles_free_and_adsorbed_deg": {"at its bonded P": [[95.9, 98.4, 103.6], [97.4, 99.1, 105.2]]}, "largest_move_in_the_slab_but_for_H_ang": {"Cu": 0.12}, "shortest_distance_to_its_periodic_images_ang": 4.96}, "parts_of_the_energy_eV": {"straining_the_slab": 0.05, "straining_the_adsorbate": 0.09, "between_its_periodic_images_without_the_slab": 0.0, "joining_the_two_in_those_shapes": -1.89}, "rVV10's_term_within_the_whole_eV": -0.58, "bader_charges_e": {"net_on_the_adsorbate's_atoms": 0.09, "at_its_closest_bonds_before_and_after": {"adsorbate P (which had bonds to 3 O)": [2.33, 2.44], "surface Cu": [-0.03, 0.0]}}, "dipole_of_the_free_adsorbate_debye": 1.64, "work_function_clean_and_covered_eV": [4.93, 3.41], "d_band_centre_of_the_clean_site_from_the_fermi_level_eV": {"Cu": -2.6}, "structure": {"about": "In Å, from the slab's nearest atom, with z along the outward normal.", "cell_ang": [[10.07, 0.0, 0.0], [-5.035, 8.721, 0.0], [0.0, 0.0, 27.0]], "adsorbate": ["P -0.12 0.56 2.11", "C -1.41 -1.54 3.10", "O -0.45 -0.49 3.28", "H -1.48 -2.06 4.05", "H -1.07 -2.24 2.32", "H -2.39 -1.13 2.82", "C -1.38 2.58 3.38", "O -1.25 1.71 2.24", "H -0.59 3.33 3.36", "H -1.33 2.00 4.31", "H -2.35 3.05 3.28", "C 2.30 0.62 3.15", "O 1.09 1.32 2.84", "H 2.14 -0.03 4.01", "H 3.05 1.38 3.37", "H 2.64 0.02 2.29"], "nearest_atoms_of_the_slab": ["Cu 0.00 0.00 0.00", "Cu -1.29 2.24 -0.09", "Cu 2.53 0.01 -0.14", "Cu -1.28 -2.18 -0.13", "Cu 1.26 2.22 -0.13", "Cu -2.56 0.00 -0.14", "Cu 1.26 -2.18 -0.11", "Cu -0.01 -4.34 -0.11", "Cu 5.03 0.02 -0.11", "Cu -3.80 -2.16 -0.11", "Cu 3.77 -2.16 -0.11", "Cu 3.77 2.20 -0.12", "Cu -3.81 2.20 -0.13", "Cu -2.53 -4.34 -0.11", "Cu -2.54 4.39 -0.12", "Cu -0.01 4.40 -0.12"]}}, "as_the_other_functionals_relaxed_it": {"rev-vdW-DF2": {"lattice_longer_by_percent": 1.3, "bond_from_its_P_to_Cu_ang": 2.22}, "vdW-DF2": {"lattice_longer_by_percent": 5.4, "bond_from_its_P_to_Cu_ang": 2.35}}, "orbital_levels_from_the_vacuum_eV": {"about": "An empty level within 1.2 eV of the vacuum is left out.", "r²SCAN+rVV10": {"free_adsorbate": {"highest_filled": -5.88}}}, "runs_below": "They are those on the slab with its adsorbate, and any that ran out of memory. The references' had like inputs, and are left out with their warnings. The first steps were stopped after six on purpose, which the DFT code can call a failure.", "run_times": ["relaxations with a learned potential, and not DFT (80 atoms): 42 s on one shared H100.", "search for poses with the learned potential PET-MAD-S 1.6.0 and D3 (80 atoms): 1,103 s on 16 vCPUs (Intel Xeon).", "r²SCAN+rVV10 first steps from several poses in the DFT code, 3 runs (80 atoms): 535 to 1,191 s each on 8 vCPUs (AMD EPYC).", "r²SCAN+rVV10 relaxation, 4 runs (80 atoms): 500 to 889 s each on 8 vCPUs (AMD EPYC).", "r²SCAN+rVV10 single point (80 atoms): 661 s on 16 vCPUs (AMD EPYC).", "rev-vdW-DF2 relaxation (80 atoms): 301 s on 8 vCPUs (AMD EPYC).", "rev-vdW-DF2 single point (80 atoms): 106 s on 16 vCPUs (AMD EPYC).", "vdW-DF2 relaxation (80 atoms): 460 s on 8 vCPUs (AMD EPYC).", "vdW-DF2 single point (80 atoms): 152 s on 16 vCPUs (AMD EPYC)."]}